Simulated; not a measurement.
{"formula": "Ni2AlO4", "space_group": "Fd-3m", "property": "band gap", "method": {"name": "HSE06, without phonons or spin–orbit coupling", "program": "dft", "known_error": "In our tests HSE06 and r²SCAN disagreed on which magnets are half-metals, as on Co₂MnSi and Co₂FeSi, and we have no test of one spin's gap against measurement."}, "notes": ["HSE06 exaggerates a metal's splitting of the spins, and can make a half-metal of one that really has no such gap, or no moments.", "The calculation keeps the crystal's symmetry, so it could miss a gap that needs orbitals or charges to order, or atoms to pair.", "The remaining notes are on the crystal's structure and ground state.", "r²SCAN+U can choose the wrong magnetic order, or give one to a crystal that really has none."], "caution": "The crystal's structure or ground state is in some doubt; see the notes after the results.", "values": {"band_gap_eV": 0.0, "gap_of_one_spin_eV": 5.13, "sizes_of_the_largest_moments_within_atomic_spheres_μB": {"Ni": 1.49}}, "structure": {"origin_choice": 2, "cell": {"a": 8.126}, "sites": [["Ni", "16c", 0, 0, 0], ["Al", "8b", 0.375, 0.375, 0.375], ["O", "32e", 0.2475, 0.2475, 0.2475]], "relaxed_in": "r²SCAN+U (U = 2.4 eV on Ni)", "starting_structure": "a calculated one from the Materials Project"}, "ground_state": {"method": "r²SCAN+U", "program": "dft", "energy_above_hull_meV_per_atom": 51, "band_gap_eV": 0.0, "magnetic_order": "ferromagnetic"}, "notes_on_the_results": {"notes": ["It is a half-metal in HSE06: the minority spin has a gap of 5.13 eV, with the Fermi level about 1.2 eV above the gap's lower edge.", "In r²SCAN+U it is a half-metal too.", "The remaining notes are on the crystal's structure and ground state.", "The Ni ions lie on a symmetry axis and, by a rough count from the net moment, may have their d level partly filled, and no run started from a Jahn–Teller distortion that alternates from ion to ion. So r²SCAN+U could have missed a gap that needs such a distortion, or an order of the orbitals or charges.", "The crystal comes out as a metal with its U, which suits insulators: a U favours moments, and an order of charges or orbitals that would open a gap can be missed."]}, "run_times": {"this_property": ["HSE06 single point with band energies, 2 runs (14 atoms, 5×5×5 k-mesh, bands at 8 k-points, spin-polarised): 3.4 to 3.6 min each on 16 vCPUs (AMD EPYC).", "PBEsol+U single point, 2 runs (14 atoms, 16 k-points, spin-polarised): 5 s each on 4 vCPUs (AMD EPYC).", "PBEsol+U search for the lowest filling of the orbitals (14 atoms, 16 k-points, spin-polarised, light settings): 3 s on 4 vCPUs (AMD EPYC).", "Together these used 1.9 vCPU-hours."]}}